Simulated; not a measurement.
{"formula": "Rh3PtGe2", "space_group": "Pmc2_1", "property": "orbital make-up of the electronic states", "method": {"name": "r²SCAN, with Löwdin's projections of the states", "program": "our DFT code", "known_error": "In our tests on 61 crystals, our DFT code and VASP agreed within 0.05 eV on a centre and 1 point on a share nine times in ten, but another choice of orbitals often changes a share by 10 to 60% of itself, and typically moves a centre by 0.1 eV, or by 0.3 for an early metal's d and 0.7 for a metal's p."}, "notes": ["Our DFT code projects the states on free atoms' orbitals, made orthogonal by Löwdin's method, and our own script averages over energy, so counts and shares are approximate.", "A shell's centre is the mean energy of the middle 80% of its filled states, over all its element's atoms, and its marks are the means around their 10% and 90% points. Its count includes its share of the bonds, so a formally empty shell has one too.", "Energies are from the Fermi level, and states are counted down to −12 eV, or −17 for Ge 4s and Ge 4p. A shell may have gaps between its marks, so its centre is a mean and needn't be a level. Weight in a distant band can pull a mark far out, and the centre too.", "Densities of states are of both spins, and are converged to about 5%, except beside narrow peaks and in dips. Those at the Fermi level are averaged over about 0.1 eV, so beside a steep edge they take in its tail.", "The rest of the states lies in shells that aren't named, such as most elements' outer s, or in no orbital, as between the atoms. Most metals' empty p shells aren't projected on, so their neighbours' counts and shares take in part of that weight.", "These states are calculated without spin–orbit coupling, which would split Pt 5d."], "structure": {"cell": {"a": 4.043, "b": 7.604, "c": 5.559}, "sites": [["Rh", "2a", 0, 0.0483, 0], ["Rh", "2a", 0, 0.3242, 0.3692], ["Rh", "2b", 0.5, 0.1799, 0.6883], ["Pt", "2b", 0.5, 0.4466, 0.0591], ["Ge", "2a", 0, 0.3469, 0.8101], ["Ge", "2b", 0.5, 0.1389, 0.2536]], "relaxed_in": "r²SCAN", "starting_structure": "a calculated one from the Alexandria database"}, "values": {"filled_shells": {"Rh 4d": {"electrons_per_atom": 8.4, "centre_eV": -2.66, "lower_mark_eV": -5.3, "upper_mark_eV": -0.7}, "Pt 5d": {"electrons_per_atom": 9.0, "centre_eV": -3.67, "lower_mark_eV": -6.0, "upper_mark_eV": -1.2}, "Ge 4s": {"electrons_per_atom": 1.3, "centre_eV": -9.87, "lower_mark_eV": -11.1, "upper_mark_eV": -4.5}, "Ge 4p": {"electrons_per_atom": 2.6, "centre_eV": -4.7, "lower_mark_eV": -6.8, "upper_mark_eV": -1.7}}, "states_at_the_fermi_level_per_eV_per_atom": 0.68, "mean_states_per_eV_per_atom_in_ranges_from_the_fermi_level": {"−1.5 to 0 eV": 0.98, "−0.3 to 0 eV": 0.74, "0 to 0.3 eV": 0.5, "0 to 1.5 eV": 0.36}, "shares_at_the_fermi_level_percent": {"Rh 4d": 73, "Pt 5d": 12, "Ge 4p": 9, "Ge 4s": 2, "the rest": 4}, "states_at_the_fermi_level_per_eV_per_atom_of_its_element": {"Rh 4d": 0.99, "Pt 5d": 0.49, "Ge 4s": 0.039, "Ge 4p": 0.18}}, "ground_state": {"method": "r²SCAN", "program": "our DFT code", "energy_above_hull_meV_per_atom": 39, "magnetic_order": "none"}, "notes_on_the_results": {"notes": ["Within 1.5 eV of the Fermi level the density of states, per eV and atom and averaged over about 0.1 eV, is highest (1.39) at the lower end of that range. Within 1.5 eV of the Fermi level it is lowest (0.23) at +0.95 eV."]}, "run_times": {"this_property": ["Our DFT code, r²SCAN single point with density of states (12 atoms, 315 k-points, 1,728-point k-mesh for the density of states): 64 s on 16 vCPUs (AMD EPYC)."]}}